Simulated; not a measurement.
{"formula": "TlCu2RuCl8", "space_group": "P-1", "property": "orbital make-up of the electronic states", "method": {"name": "r²SCAN+U+rVV10 (U = 3 eV on Cu), with Löwdin's projections of the states", "program": "our DFT code", "known_error": "In our tests on eleven compounds of Cr to Ni, VASP's U, which acts on other orbitals than our DFT code's, gave the d states 1 to 9 points more of the valence edge, in one made the lowest empty state another band's, and moved the d states' centre up by up to 0.4 eV and the anion's p down by up to 0.6 in the five where those were compared, while another choice of orbitals often changes a share by 10 to 60% of itself."}, "notes": ["Our DFT code projects the states on free atoms' orbitals, made orthogonal by Löwdin's method, and our own script averages over energy, so counts and shares are approximate.", "A shell's centre is the mean energy of the middle 80% of its filled states, over all its element's atoms, and its marks are the means around their 10% and 90% points. Its count includes its share of the bonds, so a formally empty shell has one too.", "Energies are from the valence-band top, and states are counted down to −12 eV, or −17 for Tl 6s, Tl 6p and Cl 3p. A shell may have gaps between its marks, so its centre is a mean and needn't be a level. Weight in a distant band can pull a mark far out, and the centre too.", "The U lowers the filled states of the shell that it acts on and raises the empty ones, so these figures depend on its size.", "The shares of the highest filled and the lowest empty state are means over any states that are degenerate with them. Those within 0.3 eV can differ, since a flatter band nearby can outweigh that state.", "The rest of the states lies in shells that aren't named, such as most elements' outer s, or in no orbital, as between the atoms. Most metals' empty p shells aren't projected on, so their neighbours' counts and shares take in part of that weight.", "These states are calculated without spin–orbit coupling, which would split Tl 6p.", "The remaining notes are on the crystal's structure and ground state.", "The magnetic orders were compared without spin–orbit coupling, which is strong on Ru, and can change which is lowest.", "r²SCAN+U+rVV10 can choose the wrong magnetic order, or give one to a crystal that really has none."], "caution": "The crystal's structure or ground state is in some doubt; see the notes after the results.", "values": {"filled_shells": {"Tl 6s": {"electrons_per_atom": 1.9, "centre_eV": -3.83, "lower_mark_eV": -5.7, "upper_mark_eV": -1.1}, "Tl 6p": {"electrons_per_atom": 0.7, "centre_eV": null, "lower_mark_eV": null, "upper_mark_eV": -1.6}, "Cu 3d": {"electrons_per_atom": 9.6, "centre_eV": -2.75, "lower_mark_eV": -4.5, "upper_mark_eV": -1.2}, "Ru 4d": {"electrons_per_atom": 6.3, "centre_eV": -3.55, "lower_mark_eV": -5.6, "upper_mark_eV": -0.8}, "Cl 3p": {"electrons_per_atom": 5.4, "centre_eV": -3.26, "lower_mark_eV": -5.3, "upper_mark_eV": -1.3}}, "shares_within_0.3_eV_of_the_valence_band_top_percent": {"Cu 3d": 43, "Cl 3p": 35, "Ru 4d": 19, "the rest": 3}, "shares_within_0.3_eV_of_the_conduction_band_bottom_percent": {"Ru 4d": 42, "Cl 3p": 34, "Cu 3d": 20, "Tl 6s": 1, "Tl 6p": 1, "the rest": 2}, "shares_of_the_highest_filled_state_percent": {"Ru 4d": 40, "Cl 3p": 32, "Cu 3d": 25, "the rest": 3}, "shares_of_the_lowest_empty_state_percent": {"Cl 3p": 34, "Cu 3d": 33, "Ru 4d": 29, "Tl 6s": 1, "Tl 6p": 1, "the rest": 3}}, "structure": {"cell": {"a": 5.941, "b": 6.392, "c": 8.021, "alpha": 72.65, "beta": 80.69, "gamma": 84.79}, "sites": [["Tl", "1a", 0, 0, 0], ["Cu", "2i", 0.4754, 0.5236, 0.8091], ["Ru", "1g", 0, 0.5, 0.5], ["Cl", "2i", 0.0776, 0.5169, 0.7759], ["Cl", "2i", 0.1628, 0.8301, 0.3676], ["Cl", "2i", 0.3516, 0.3077, 0.4628], ["Cl", "2i", 0.5117, 0.7723, 0.9576]], "relaxed_in": "r²SCAN+U+rVV10 (U = 3 eV on Cu)", "starting_structure": "a calculated one from the Alexandria database"}, "ground_state": {"method": "r²SCAN+U+rVV10", "program": "our DFT code", "energy_above_hull_meV_per_atom": 47, "magnetic_order": "antiferromagnetic", "kind_of_order_is_decided_in_this_method": false}, "notes_on_the_results": {"notes": ["Part of Tl 6p lies far down, among the s bands, which pull its lower mark down to −15.8 eV, and can pull its centre too, which comes out at −6.20 eV, so neither is given as a value.", "The remaining notes are on the crystal's structure and ground state.", "Started from a learned potential's guess instead, DFT relaxes the crystal into another form, with space group P-1 and 24.07 Å³ per atom, which is 4 meV per atom lower.", "The electrons with a U may settle in several states, and this is the lowest that a search found in this cell.", "The crystal has moments on Ru, which has no U, and in our tests on such compounds so narrow a gap in r²SCAN+U+rVV10 was typically a seventh of HSE06's."]}, "run_times": {"this_property": ["Our DFT code, r²SCAN+U+rVV10 single point with density of states (24 atoms, 60 k-points, 400-point k-mesh for the density of states, spin-polarised): 8.4 min on 16 vCPUs (Intel Xeon)."]}}